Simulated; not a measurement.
{"formula": "IrAs2", "space_group": "P2_1/c", "property": "Bader charges", "method": {"name": "r²SCAN, with Bader's analysis of the density", "program": "our DFT code", "known_error": "In our tests on over 100 crystals, our DFT code's and VASP's mean charges of an element differed by 0.01 e in the median, and by about 0.3 e at most, in perchlorates, where our DFT code's match a calculation with all the electrons."}, "notes": ["A Bader charge is not an oxidation state: in a salt it's usually smaller, and in an alloy it also counts how the atoms share the space.", "Our own script averages the atoms' charges, and gives any maximum of the density on a bond between two like atoms of a non-metal or metalloid to those atoms.", "The values leave out spin–orbit coupling."], "structure": {"cell": {"a": 6.09, "b": 6.096, "c": 6.189, "beta": 112.88}, "sites": [["Ir", "4e", 0.2275, 0.0004, 0.2086], ["As", "4e", 0.1616, 0.1291, 0.8162], ["As", "4e", 0.3456, 0.6256, 0.1265]], "relaxed_in": "r²SCAN", "starting_structure": "a measured one from the Crystallography Open Database"}, "values": {"mean_charges_e": {"Ir": -0.27, "As": 0.13}, "mean_basin_volumes_Å3": {"Ir": 18.2, "As": 17.4}}, "ground_state": {"method": "r²SCAN", "program": "our DFT code", "energy_above_hull_meV_per_atom": 0, "magnetic_order": "none"}, "notes_on_the_results": {"notes": ["The remaining notes are on the crystal's structure and ground state.", "At its size, the gap in r²SCAN is typically 20 to 40% too narrow, by our tests, and can be under half the real one."]}, "run_times": {"this_property": ["Our DFT code, r²SCAN single point with Bader charges (12 atoms, 180 k-points): 18 s on 4 vCPUs (AMD EPYC)."]}}